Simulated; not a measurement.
{"series": "dissociative adsorption, as the site changes (reaction: Si₂H₆(g) → Si₂H₅* + H*; crystal: Ge; face: (001)-2×1; cover of the other sites: none; site's atoms: Ge and Sn)", "what_changes": "the site", "about": "These values are gathered from the members' own records, and the series may have further members that aren't given here. A pair of members is compared in the methods that have both. The methods disagree on it if two put it in opposite orders, each by more than any stated margin, and it's otherwise too close to tell if one is within that margin. Signs are counted likewise. A percentage is null where the mean size is within the margin. Agreement between methods doesn't show that they're right.", "quantities": [{"quantity": "the adsorption energy, in eV", "methods_and_checks": ["Plane-wave PAW DFT on slabs in the DFT code, with no zero-point terms. A learned potential proposed the structures, r²SCAN+rVV10 converged them, and any other method is a single point on those. This sort of step missed our check against measurements. Against 3 measured activation energies of hydrides' and HCl's sticking on Si(001) and Ge(001), with zero-point terms added and the lowest of our mechanisms for each, r²SCAN+rVV10 was off by 0.33 eV on average (98% of their mean size), and too low in each. On the same structures the error was 0.26 eV (77%) in HSE06-D3(BJ), 0.21 eV (62%) in rev-vdW-DF2, 0.19 eV (57%) in RPBE. An apparent activation energy of sticking is only a rough measure of the saddle's energy from the gas. RPBE has no dispersion term, so can put a state that dispersion binds, as it does a large adsorbed molecule, far too high. The methods' agreement is therefore also counted without it."], "members": [{"member": "at neighbouring atoms of two dimers in one row (bare Ge and bare Sn)", "note": "Its own record lists a doubt.", "r²SCAN+rVV10": -0.53, "HSE06-D3(BJ)": -0.76, "rev-vdW-DF2": -0.43, "RPBE": 0.41}, {"member": "at the two atoms of one dimer (bare Ge and bare Sn)", "note": "Its own record lists a doubt. Its reaction energy is for the product in which Si₂H₅ goes to the Sn atom and H to the Ge atom, and its other values are for a path on which Si₂H₅ goes to the Ge atom and H to the Sn atom.", "r²SCAN+rVV10": -0.59, "HSE06-D3(BJ)": -0.79, "rev-vdW-DF2": -0.42, "RPBE": 0.43}], "agreement": {"margin": 0.03, "all methods but RPBE": {"on_each_member's_sign": {"agree": 2, "disagree": 0}, "on_each_pair's_order": {"agree": 0, "disagree": 0, "too_close_to_tell": 1}}, "all methods": {"on_each_member's_sign": {"agree": 0, "disagree": 2}, "on_each_pair's_order": {"agree": 0, "disagree": 0, "too_close_to_tell": 1}}, "HSE06-D3(BJ) against r²SCAN+rVV10": {"on_each_member's_sign": {"agree": 2, "disagree": 0}, "on_each_pair's_order": {"agree": 0, "disagree": 0, "too_close_to_tell": 1}, "mean_difference": -0.215, "mean_absolute_difference_as_percent_of_the_mean_size": 38.4, "mean_absolute_difference_in_changes_between_members_as_percent_of_their_mean_size": 50.0}, "rev-vdW-DF2 against r²SCAN+rVV10": {"on_each_member's_sign": {"agree": 2, "disagree": 0}, "on_each_pair's_order": {"agree": 0, "disagree": 0, "too_close_to_tell": 1}, "mean_difference": 0.135, "mean_absolute_difference_as_percent_of_the_mean_size": 24.1, "mean_absolute_difference_in_changes_between_members_as_percent_of_their_mean_size": 116.7}, "RPBE against r²SCAN+rVV10": {"on_each_member's_sign": {"agree": 0, "disagree": 2}, "on_each_pair's_order": {"agree": 0, "disagree": 0, "too_close_to_tell": 1}, "mean_difference": 0.98, "mean_absolute_difference_as_percent_of_the_mean_size": 175.0, "mean_absolute_difference_in_changes_between_members_as_percent_of_their_mean_size": 133.3}}}, {"quantity": "the reaction energy, in eV", "methods_and_checks": ["Plane-wave PAW DFT on slabs in the DFT code, with no zero-point terms. A learned potential proposed the structures, r²SCAN+rVV10 converged them, and any other method is a single point on those. This sort of step missed our check against measurements. Against 3 measured activation energies of hydrides' and HCl's sticking on Si(001) and Ge(001), with zero-point terms added and the lowest of our mechanisms for each, r²SCAN+rVV10 was off by 0.33 eV on average (98% of their mean size), and too low in each. On the same structures the error was 0.26 eV (77%) in HSE06-D3(BJ), 0.21 eV (62%) in rev-vdW-DF2, 0.19 eV (57%) in RPBE. An apparent activation energy of sticking is only a rough measure of the saddle's energy from the gas. RPBE has no dispersion term, so can put a state that dispersion binds, as it does a large adsorbed molecule, far too high. The methods' agreement is therefore also counted without it."], "members": [{"member": "at neighbouring atoms of two dimers in one row (bare Ge and bare Sn)", "note": "Its own record lists a doubt.", "r²SCAN+rVV10": -1.22, "HSE06-D3(BJ)": -1.35, "rev-vdW-DF2": -0.89, "RPBE": -0.23}, {"member": "at the two atoms of one dimer (bare Ge and bare Sn)", "note": "Its own record lists a doubt. Its reaction energy is for the product in which Si₂H₅ goes to the Sn atom and H to the Ge atom, and its other values are for a path on which Si₂H₅ goes to the Ge atom and H to the Sn atom.", "r²SCAN+rVV10": -1.49, "HSE06-D3(BJ)": -1.66, "rev-vdW-DF2": -1.11, "RPBE": -0.5}], "agreement": {"margin": 0.03, "all methods but RPBE": {"on_each_member's_sign": {"agree": 2, "disagree": 0}, "on_each_pair's_order": {"agree": 1, "disagree": 0}}, "all methods": {"on_each_member's_sign": {"agree": 2, "disagree": 0}, "on_each_pair's_order": {"agree": 1, "disagree": 0}}, "HSE06-D3(BJ) against r²SCAN+rVV10": {"on_each_member's_sign": {"agree": 2, "disagree": 0}, "on_each_pair's_order": {"agree": 1, "disagree": 0}, "mean_difference": -0.15, "mean_absolute_difference_as_percent_of_the_mean_size": 11.1, "mean_absolute_difference_in_changes_between_members_as_percent_of_their_mean_size": 14.8}, "rev-vdW-DF2 against r²SCAN+rVV10": {"on_each_member's_sign": {"agree": 2, "disagree": 0}, "on_each_pair's_order": {"agree": 1, "disagree": 0}, "mean_difference": 0.355, "mean_absolute_difference_as_percent_of_the_mean_size": 26.2, "mean_absolute_difference_in_changes_between_members_as_percent_of_their_mean_size": 18.5}, "RPBE against r²SCAN+rVV10": {"on_each_member's_sign": {"agree": 2, "disagree": 0}, "on_each_pair's_order": {"agree": 1, "disagree": 0}, "mean_difference": 0.99, "mean_absolute_difference_as_percent_of_the_mean_size": 73.1, "mean_absolute_difference_in_changes_between_members_as_percent_of_their_mean_size": 0.0}}}]}